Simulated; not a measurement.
{"formula": "C19H30I2N5Rh", "space_group": "P1", "property": "band gap", "method": {"name": "HSE06, without phonons or spin–orbit coupling, but for the values that name the coupling", "program": "dft", "known_error": "In our tests on crystals of molecules or rare-gas atoms, HSE06's gap was 2 to 4.6 eV narrower than our G₀W₀'s and 3.8 narrower than one measured band gap, though 0.3 above one edge of absorption."}, "notes": ["If this gap lies between the filled and the empty d levels of Rh, excitations within that shell can absorb light far below it.", "The change that spin–orbit coupling makes to the gap is from HSE06 made self-consistent with it.", "Coordinates of k are in the reciprocal axes of the conventional cell."], "values": {"band_gap_eV": 4.38, "gap_type": "direct", "valence_top_at": "Γ", "conduction_bottom_at": "Γ", "least_direct_gap_eV": 4.38, "band_gap_with_spin_orbit_eV": 4.15, "least_direct_gap_with_spin_orbit_eV": 4.15}, "structure": {"cell": {"a": 7.579, "b": 8.305, "c": 10.546, "alpha": 68.13, "beta": 72.88, "gamma": 67.1}, "sites": [["N", "1a", 0, 0, 0], ["N", "1a", 0.0235, 0.3581, 0.572], ["N", "1a", 0.3467, 0.2323, 0.8069], ["N", "1a", 0.747, 0.2341, 0.0134], ["N", "1a", 0.7888, 0.5529, 0.6629], ["H", "1a", 0.1351, 0.8313, 0.2603], ["H", "1a", 0.1565, 0.1282, 0.504], ["H", "1a", 0.1902, 0.7516, 0.9773], ["H", "1a", 0.2221, 0.1136, 0.6557], ["H", "1a", 0.2557, 0.9435, 0.8607], ["H", "1a", 0.2619, 0.6263, 0.217], ["H", "1a", 0.3265, 0.9961, 0.0587], ["H", "1a", 0.347, 0.3419, 0.3624], ["H", "1a", 0.3884, 0.6424, 0.407], ["H", "1a", 0.4453, 0.8404, 0.2945], ["H", "1a", 0.4039, 0.3375, 0.5145], ["H", "1a", 0.4785, 0.7912, 0.0211], ["H", "1a", 0.5034, 0.4591, 0.9637], ["H", "1a", 0.518, 0.0098, 0.4057], ["H", "1a", 0.5719, 0.629, 0.2575], ["H", "1a", 0.5348, 0.6934, 0.7709], ["H", "1a", 0.5371, 0.096, 0.1356], ["H", "1a", 0.5594, 0.9936, 0.5651], ["H", "1a", 0.6006, 0.4463, 0.1013], ["H", "1a", 0.6127, 0.6751, 0.5036], ["H", "1a", 0.7334, 0.7825, 0.7197], ["H", "1a", 0.7355, 0.2043, 0.2792], ["H", "1a", 0.7718, 0.082, 0.6501], ["H", "1a", 0.773, 0.6347, 0.9476], ["H", "1a", 0.7661, 0.2056, 0.4368], ["H", "1a", 0.7731, 0.9651, 0.8287], ["H", "1a", 0.7872, 0.1902, 0.7615], ["H", "1a", 0.861, -0.0004, 0.3913], ["H", "1a", 0.8666, 0.7903, 0.1189], ["H", "1a", 0.9183, 0.4257, 0.3837], ["Rh", "1a", 0.0528, 0.3828, 0.8533], ["C", "1a", 0.1992, 0.8834, 0.9688], ["C", "1a", 0.1945, 0.2032, 0.5525], ["C", "1a", 0.2772, 0.7538, 0.2137], ["C", "1a", 0.3292, 0.8614, 0.0635], ["C", "1a", 0.3741, 0.256, 0.467], ["C", "1a", 0.4294, 0.7131, 0.2982], ["C", "1a", 0.5135, 0.1722, 0.7828], ["C", "1a", 0.5473, 0.0848, 0.4594], ["C", "1a", 0.6393, 0.4266, 0.9984], ["C", "1a", 0.6865, 0.0831, 0.087], ["C", "1a", 0.6923, 0.6579, 0.7616], ["C", "1a", 0.7222, 0.0983, 0.754], ["C", "1a", 0.7377, 0.125, 0.388], ["C", "1a", 0.7451, 0.5777, 0.5379], ["C", "1a", 0.7671, 0.5435, 0.8977], ["C", "1a", 0.8464, 0.9351, 0.0787], ["C", "1a", 0.8932, 0.4545, 0.4804], ["C", "1a", 0.9392, 0.1849, 0.9605], ["C", "1a", 0.9616, 0.4215, 0.6838], ["I", "1a", 0.1155, 0.37, 0.1073], ["I", "1a", 0.1712, 0.6922, 0.7004]], "relaxed_in": "r²SCAN+rVV10", "starting_structure": "a measured one from the Crystallography Open Database"}, "ground_state": {"method": "r²SCAN+rVV10", "program": "dft", "energy_above_hull_meV_per_atom": 148, "band_gap_eV": 3.44, "band_gap_with_spin_orbit_eV": 3.29, "magnetic_order": "none"}, "notes_on_the_results": {"notes": ["The valence bands are as high at the zone-boundary point k = (0, 0, 0.5), to within 0.01 eV."]}, "run_times": {"this_property": ["HSE06 single point with band energies, 2 runs (57 atoms): 20 s (8 k-points, bands at 3 k-points) and 2.3 min (12 k-points, bands at 7 k-points) on 16 vCPUs.", "HSE06+SOC single point with band energies (57 atoms, 8 k-points, bands at 3 k-points): 4.2 min on 32 vCPUs (Intel Xeon).", "Together these used 2.9 vCPU-hours."]}}